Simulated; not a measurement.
{"formula": "Fr4AmO5", "space_group": "C2", "property": "refractive index and optical absorption", "method": {"name": "r²SCAN by independent particles, moved to HSE06's gap, without excitons, local fields, phonons or spin–orbit coupling", "program": "dft", "known_error": "We have no test on magnets, and in our tests on 54 other crystals with direct gaps over 1.2 eV, it missed the refractive index measured below the gap by 3% on average."}, "notes": ["Spin–orbit coupling, which is left out, splits a partly filled f shell, and may change the gap and this spectrum markedly.", "The onsets share the error of HSE06's gap. We have no test on such magnets, and in our tests on four magnetic dioxides of actinides HSE06 missed the measured gap by 0.3 eV on average.", "The remaining notes are on the crystal's structure and ground state.", "Nearly all the compounds of Am and Fr from which the hull is built are copies of like elements' compounds, so a missing competing phase is likelier than usual.", "A partly filled 5f shell has several states in r²SCAN, and a calculation can end in one that is up to 0.1 eV per atom above the lowest, with another gap and another ranking of the magnetic orders. An order of the 5f electrons can distort a crystal far more here than it really does: in our tests it strained a cubic one by 3.5%. In our tests against measurement, r²SCAN bound trivalent americium too weakly, by about 0.8 eV for each Am atom, and tetravalent by 0.4. So it can make americium divalent where it really isn't.", "The ground state's moments on americium are the spins alone, without the orbital moments that spin–orbit coupling brings. In trivalent americium, the usual kind, the orbital moment cancels the spin, so americium may really have no moment.", "r²SCAN puts the filled 5f levels of americium too high and the empty ones too low, so the real gap may be much wider than r²SCAN's, as it was by 1.5 to 2 eV in our tests of three dioxides.", "r²SCAN can choose the wrong magnetic order, or give one to a crystal that really has none."], "caution": "Some of these results are doubtful; see the notes after them.", "structure": {"cell": {"a": 12.85, "b": 6.18, "c": 9.096, "beta": 134.14}, "sites": [["Fr", "4c", 0.0958, 0, 0.7994], ["Fr", "4c", 0.2027, 0.5139, 0.6041], ["Am", "2a", 0, 0.482, 0], ["O", "2a", 0, 0.1458, 0], ["O", "4c", 0.0723, 0.4876, 0.8685], ["O", "4c", 0.2057, 0.5393, 0.2778]], "relaxed_in": "r²SCAN", "starting_structure": "a guess, made by putting other elements into another crystal's structure, with its cell estimated from like compounds, by learned potentials and a fit to DFT's volumes"}, "values": {"refractive_index_at_long_wavelengths": 1.92, "electronic_permittivity": 3.68, "refractive_index_at_589_nm": 2.0, "refractive_index_at_589_nm_by_polarisation": {"along b": 1.92, "at 65° from a": 2.01, "at 21° from c": 2.07}, "birefringence_at_long_wavelengths": 0.13, "birefringence_at_589_nm": 0.156, "abbe_number": null, "onset_of_direct_absorption_at_1_per_μm_eV": 2.27, "onset_above_band_gap_eV": 0.09, "onset_of_direct_absorption_at_10_per_μm_eV": 3.88, "direct_absorption_at_589_nm_per_μm": 0, "efficiency_of_an_ideal_solar_cell_0.5_μm_thick_by_direct_absorption_percent": 9.5}, "ground_state": {"method": "r²SCAN", "program": "dft", "energy_above_hull_meV_per_atom": 22, "magnetic_order": "antiferromagnetic", "kind_of_order_is_decided_in_this_method": false}, "notes_on_the_results": {"notes": ["Every transition is moved up by 1.45 eV, which makes the least direct gap 2.18 eV, as in HSE06. That is also its band gap.", "The transition across r²SCAN's least direct gap is forbidden or nearly so: its Kane energy 2|p|²/m is under 0.01 eV. No transition at that point up to 3.0 eV higher has a mean Kane energy of 1 eV.", "Some polarisation reaches 1 per μm at 2.24 eV, but from 2.62 to 2.80 eV none does, and only at 2.90 eV do they all. The first polarisation lies at 20° from c and the last at 66° from a, 88° apart. In between, the strongest absorption falls back to 0.00 per μm, at 2.70 eV.", "Up to 9 eV, the mean ε₂, smoothed by 0.1 eV, has 8 peaks, of which the lowest in energy and the most prominent are 0.90 at 3.1 eV, 2.7 at 5.8 eV, 5.1 at 7.0 eV and 2.9 at 8.6 eV.", "The mean index rises by 0.0449 from 656 to 486 nm, for an Abbe number of 22.3, which doesn't count, since the crystal absorbs at or near those wavelengths.", "Sunlight (AM1.5G) offers 11.0 mA/cm² above the band gap of 2.18 eV, of which a film 500 nm thick on a mirror, with no reflection at its front, absorbs 5.6. With only the radiative loss of a perfect absorber with that gap, a film's efficiency would be 9.5%. That is as uncertain as the absorption near the edge.", "The shift exceeds the gap that it corrects, so the strength of the absorption near the edge is uncertain. Where that absorption is strong, the index is uncertain too, even at long wavelengths. In a magnet one shift for all transitions is crude, and those within an ion's own shell, which colour many such crystals, are missing. With Am, spin–orbit coupling could lower the edge by anything from almost nothing to about 1.2 eV, and no value from this spectrum is corrected for that. If p, d or f levels of Am form a band edge, spin–orbit coupling mixes them, which can brighten a weak or forbidden transition, though not one that parity forbids, and can shrink the spread between polarisations. r²SCAN misplaces the f levels of Am, so the transitions from or to them are unreliable.", "A weaker band lies below the main absorption, and the onset at 1 per μm may be either's.", "The remaining notes are on the crystal's structure and ground state.", "The crystal's relaxation began in space group I4 with 10 atoms in the primitive cell, and didn't keep that symmetry.", "The crystal lies 22 meV per atom above another structure of this formula, one built by analogy with a form of K₄UO₅, in space group P-1.", "The magnetic order is undecided, since the lowest states are too close to rank with confidence."]}, "run_times": {"this_property": ["HSE06 single point with band energies (20 atoms, 12 k-points, bands at 3 k-points, spin-polarised): 22 min on 32 vCPUs (Intel Xeon).", "PBEsol+U single point, 2 runs (20 atoms, 6 k-points, spin-polarised): 50 to 73 s each on 4 vCPUs (Intel Xeon).", "PBEsol+U search for the lowest filling of the orbitals (20 atoms, 6 k-points, spin-polarised, light settings): 2.9 min on 4 vCPUs (Intel Xeon).", "HSE06 single point (20 atoms, 12 k-points, spin-polarised): 11 min on 32 vCPUs (Intel Xeon).", "r²SCAN single point with independent-particle optics, 2 runs (20 atoms, 84 k-points, spin-polarised): 5.4 min (1 k-point for the optics, 55 empty bands) and 48 min (118 empty bands, k·p interpolation between the k-points) on 16 vCPUs.", "Together these used 32 vCPU-hours."]}}